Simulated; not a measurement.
{"formula": "TeSe4", "space_group": "Cc", "property": "band gap", "method": {"name": "HSE06, without phonons or spin–orbit coupling, but for the values that name the coupling", "program": "dft", "known_error": "In our tests on 150 semiconductors to which it gave 1 to 4 eV, HSE06 missed the measured gap by 0.3 eV on average, and was up to about 1 eV too narrow in ionic ones."}, "notes": ["HSE06's band edges were sought on its k-mesh, at points where the ground state's bands lie at or near their edges, and where its own levels pointed to a narrower gap. So a place that symmetry doesn't fix is usually taken from those bands, and is only rough.", "The change that spin–orbit coupling makes to the gap is from HSE06 made self-consistent with it.", "In our tests on 16 gaps under 4 eV, HSE06 with the coupling was 0.2 eV narrower than measured on average, and it can be 1 eV narrower in an ionic crystal.", "Coordinates of k are in the reciprocal axes of the conventional cell."], "values": {"band_gap_eV": 1.23, "gap_type": "indirect", "valence_top_at": "zone-boundary point k = (0.5, 0.5, 0)", "conduction_bottom_at": "near k = (1, 0.13, 0)", "least_direct_gap_eV": 1.31, "least_direct_gap_at": "near k = (1, 0.4, 0)", "band_gap_with_spin_orbit_eV": 1.11, "least_direct_gap_with_spin_orbit_eV": 1.15}, "measured": ["Measured on Te0.2Se0.8 (alloy, P3121): band gap 1.53 eV (film, transmittance and reflectance).", "Measured on Se80Te20 (amorphous): optical gap 1.48 eV (film, 298 K, Tauc plot)."], "structure": {"cell": {"a": 14.878, "b": 4.822, "c": 10.174, "beta": 118.16}, "sites": [["Te", "4a", 0, 0.2116, 0], ["Se", "4a", 0.0762, 0.4433, 0.7494], ["Se", "4a", 0.1505, 0.1501, 0.6499], ["Se", "4a", 0.3561, 0.4734, 0.5494], ["Se", "4a", 0.3942, 0.305, 0.7836]], "relaxed_in": "r²SCAN+rVV10", "starting_structure": "a calculated one from the Alexandria database"}, "ground_state": {"method": "r²SCAN+rVV10", "program": "dft", "energy_above_hull_meV_per_atom": 117, "band_gap_eV": 0.8, "band_gap_with_spin_orbit_eV": 0.71, "magnetic_order": "none"}, "run_times": {"this_property": ["HSE06 single point with band energies, 2 runs (10 atoms): 35 s (16 k-points, bands at 4 k-points) and 79 s (54 k-points, bands at 8 k-points) on 16 vCPUs (Intel Xeon).", "HSE06+SOC single point with band energies (10 atoms, 16 k-points, bands at 4 k-points): 3.1 min on 32 vCPUs (Intel Xeon).", "Together these used 2.2 vCPU-hours."]}}